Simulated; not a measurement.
{"formula": "AgPd2F11", "space_group": "Ibam", "property": "spin–orbit splittings at the band edges", "method": {"name": "r²SCAN with spin–orbit coupling", "program": "dft", "known_error": "In our tests on 11 semiconductors with no atom heavier than tellurium, r²SCAN's split-off energies were typically 5% under the measured ones (in Carrier and Wei, arXiv:cond-mat/0403409), while its gaps are usually too narrow, and its spin splittings have had only one test against measurement (Sakano et al., arXiv:1205.3005)."}, "notes": ["The bands, and so the gap, were made self-consistent with spin–orbit coupling, with no atom moved.", "The crystal has an inversion, which with time reversal keeps every level twofold, so no band's spins are split.", "Coordinates of k are in the reciprocal axes of the conventional cell."], "caution": "The crystal's structure or ground state is in some doubt; see the notes after the results.", "values": {"r²SCAN_gap_without_the_coupling_eV": 0.24, "r²SCAN_gap_with_the_coupling_eV": 0.22, "valence_top_at": "zone-boundary point k = (0, 0, 1)", "conduction_bottom_at": "Γ", "valence_spin_splitting_meV": 0, "valence_spin_splitting_coefficient_α_eV_Å": 0, "conduction_spin_splitting_meV": 0, "conduction_spin_splitting_coefficient_α_eV_Å": 0}, "structure": {"cell": {"a": 7.914, "b": 10.209, "c": 10.497}, "sites": [["Ag", "4a", 0, 0, 0.25], ["Pd", "8j", 0.2226, 0.4102, 0], ["F", "4d", 0.5, 0, 0], ["F", "8j", 0.0683, 0.8312, 0], ["F", "16k", 0.1475, 0.3036, 0.131], ["F", "16k", 0.1943, 0.0316, 0.1289]], "relaxed_in": "r²SCAN+rVV10", "starting_structure": "a calculated one from the Alexandria database"}, "ground_state": {"method": "r²SCAN+rVV10", "program": "dft", "energy_above_hull_meV_per_atom": 71, "magnetic_order": "none"}, "notes_on_the_results": {"notes": ["Without the coupling, neither edge is a threefold level that lies clear of the other bands, so no split-off energy is given.", "The remaining notes are on the crystal's structure and ground state.", "In r²SCAN+rVV10, a gap as narrow as this crystal's is often half the real one, or less."]}, "run_times": {"this_property": ["r²SCAN single point (28 atoms, 3×3×3 k-mesh): 15 s on 4 vCPUs (AMD EPYC).", "r²SCAN single point (28 atoms, 96 k-points): 10 s on 16 vCPUs (AMD EPYC).", "r²SCAN single point with band energies, 3 runs (28 atoms, 72 k-points): from 10 s (bands at 7 k-points) to 19 s (bands at 75 k-points) on 16 vCPUs (AMD EPYC), summing to 40 s.", "r²SCAN+SOC single point with band energies (28 atoms, 45 k-points, with a search for the band edges over many further k-points): 20 s on 16 vCPUs (AMD EPYC).", "Together these used 20 vCPU-minutes."]}}